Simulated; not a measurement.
{"formula": "BaBPO5", "space_group": "P3_221", "property": "point defect", "of": {"defect": "K on Ba's site"}, "method": {"name": "r²SCAN supercell at one k-point, searched from several starting structures in PBEsol, relaxed in VASP, given its energies by single points in our DFT code, corrected for its size, and set against HSE06's band edges", "program": "VASP 6.6.1 for the supercells' structures, with our DFT code for their energies, our DFT code for the band edges and the permittivity, and pydefect 0.10.1 for the correction", "known_error": "Twenty-four acceptors' levels were 0.26 eV from measured ones on average, and mostly too deep, and localised holes were up to 0.8 eV too deep; formation energies were 0.5 eV off for Schottky and Frenkel pairs, nearly all in halides, and a like calculation of neutral oxygen vacancies was 0.8 eV off. All those tests but the oxygen vacancies' had VASP's energies for the supercells, and not our DFT code's. The cells weren't relaxed again in our DFT code, which would usually change the energies only slightly. A capture's relaxation and emission peak are more sensitive to that."}, "notes": ["Charges from +1 to −1 were calculated, in a supercell of 72 atoms whose images lie 10.0 Å apart. There, at one mean-value k-point, away from Γ, VASP relaxed eight defect structures with PBEsol, and then, with r²SCAN, the best at each charge that the defect held. A relaxation stops, often at its first step in the second functional, once it is predicted to gain under 4 meV more in the first or 8 meV in the second, and that gain is counted. One that runs out of steps may have up to 50 meV left. The size correction (after Kumagai and Oba) uses a static permittivity of 7.8.", "The remaining notes are on the crystal's structure and ground state.", "The gap in r²SCAN is typically 20 to 30% too narrow, by our tests."], "caution": "Some of these results are doubtful; see the notes after them.", "structure": {"cell": {"a": 7.136, "c": 6.996}, "sites": [["Ba", "3a", 0.3939, 0, "2/3"], ["B", "3a", 0.9069, 0, "2/3"], ["P", "3b", 0.3891, 0, "1/6"], ["O", "3b", 0.9596, 0, "1/6"], ["O", "6c", 0.1391, 0.3216, 0.9633], ["O", "6c", 0.1433, 0.5702, 0.7006]], "relaxed_in": "r²SCAN", "starting_structure": "a measured one from the Crystallography Open Database"}, "values": {"host_band_gap_eV": 7.53, "stable_charges": [0, -1], "further_charges_may_be_stable": true, "transition_levels": [{"charges": "0/-1", "above_valence_band_eV": 1.41, "below_conduction_band_eV": 6.12, "kind": "hole localised at the defect"}], "formation_energy_with_fermi_level_at_valence_band_top_eV": {"0": 1.25, "-1": 2.66}, "formation_energy_with_fermi_level_in_mid_gap_eV": -1.1, "growth_for_these_energies": {"favours_the_defect": "most", "chemical_potentials_from_elements_at_0_K_eV": {"K": -3.48, "Ba": -7.27}, "in_equilibrium_with": ["O₂ gas at 1000 K and 1 bar", "solid BPO₄ from the Materials Project", "solid K₅B₁₉O₃₁ from the Materials Project", "solid KBaBP₂O₈ from the Materials Project"]}, "unpaired_electrons": {"0": 1, "-1": 0}, "capture_of_a_carrier": {"charge_before": 0, "captures": "electron", "zero_phonon_line_eV": 6.12, "relaxation_energy_eV": 1.36, "mean_phonon_energy_meV": 80, "huang_rhys_factor": 17.0, "classical_barrier_to_nonradiative_capture_eV": 4.15, "emission_peak_if_radiative_eV": 4.76, "emission_width_at_300_K_eV": 0.81}}, "ground_state": {"method": "r²SCAN", "program": "our DFT code", "energy_above_hull_meV_per_atom": 0, "magnetic_order": "none"}, "notes_on_the_results": {"notes": ["Aligned by the mean electrostatic potential, HSE06's valence-band top lies 0.85 eV below r²SCAN's, and its conduction-band bottom 0.31 eV above r²SCAN's, whose gap is 6.37 eV with the supercell's settings. Unless it is said below, a deep level stays put while those edges move, so its depth changes by that edge's shift.", "The formation energies and levels are from single points in our DFT code with r²SCAN, at the same k-point, on the structures that VASP relaxed: the perfect cell's and the defect's at a charge of −1, and also as the trapped hole distorts it. The elements' energies are our DFT code's too, as the chemical potentials are. The structures, the spins, the orbitals that decide which states count and the relaxation that follows a capture are VASP's. So are r²SCAN's own gap and band edges above, and the energy by which the perfect crystal traps a carrier, which therefore compares only roughly with the energies here.", "At the level (0/−1) the hole is localised on a pair of O that were 2.56 Å apart. Its energy is taken from the orbital that it empties, in the distorted cell with that orbital filled, since r²SCAN would spread it out, and moves with the valence-band top from r²SCAN to HSE06. It isn't known whether the defect can turn positive, since no starting structure put a second hole into the first one's distortion.", "At a charge of −1, it has 10 O at 2.69 to 3.00 Å, where Ba had 10 O at 2.68 to 2.92 Å. At a charge of 0 the defect has the localised hole. It is shared by two O, which close from 2.56 to 2.35 Å and hold 60% and 31% of its orbital.", "At a charge of 0 the defect can capture an electron from the conduction-band bottom, which frees 6.12 eV. The atoms then move, by 3.4 amu^½ Å in mass-weighted distance, and give 1.36 eV to phonons, so the emission peaks at 4.76 eV. Of that relaxation, 0.42 eV is the correction for the cell's size, mostly for the ions' polarisation beyond it. The motion and its forces are only those within the cell. By the forces that set off that motion, the phonons' mean energy is 80 meV, and so the Huang–Rhys factor is 17. That makes the band 0.78 eV wide at half its height in the cold, and 0.81 eV at 300 K. The two states' parabolas cross 4.2 eV up, which is the classical barrier to capture without light. Any error in HSE06's gap passes into these energies. Stiff modes rule the phonons' mean energy, so the Huang–Rhys factor is a lower bound. The electron is taken from its band's edge, though by this method it first traps itself in this crystal, by 1.32 eV, which would lower the zero-phonon line by as much. In our tests in GaN, this method's emission peaks were 0.15 to 0.9 eV too low.", "By this method a hole also traps itself in the perfect crystal, by 0.75 eV, so no more than the rest of its depth binds it to the defect.", "O₂ is taken as no richer than at 1000 K and 1 bar, and all else is at 0 K. With the Fermi level less than 4.87 eV below the conduction-band bottom its energy is below zero, so it would form until it had pushed the Fermi level back.", "Only the nearest neighbours are listed, so longer bonds may be left out. HSE06 often makes so wide a gap too narrow, by a few tenths of an eV or, in the widest, by over 2 eV, so levels may lie further from one edge or both than is given, and one just inside the true gap may be missed. The edges' error also passes into the formation energies of charged states, and of those with a shallow or localised carrier."]}, "run_times": {"this_property": ["Our DFT code, r²SCAN single point (24 atoms, 48 k-points): 18 s on 4 vCPUs (Intel Xeon Platinum 8375C).", "Our DFT code, HSE06 single point (24 atoms, 18 k-points): 37 s on 16 vCPUs (AMD EPYC).", "Our DFT code, r²SCAN single point with band energies (24 atoms, 80 k-points, bands at 4 k-points): 21 s on 4 vCPUs (Intel Xeon 6975P-C).", "Our DFT code, r²SCAN DFPT Γ-point phonons, permittivity and Born charges with their ground state (24 atoms, 48 k-points, further k-points of its own for the field's response): 55 s on 16 vCPUs (AMD EPYC).", "pydefect, finite-size charge corrections, 17 runs: 2 to 5 s each on 4 vCPUs, summing to 43 s.", "Our DFT code, r²SCAN single point, 3 runs (72 atoms, 1 k-point): from 15 s (charged cell) to 18 s on 4 vCPUs (Intel Xeon), summing to 49 s.", "Our DFT code, r²SCAN single point with band energies (24 atoms, 80 k-points, bands at 13 k-points): 20 s on 4 vCPUs (Intel Xeon).", "Its runs, timed or not, include those on the perfect crystal, and any on an element, but not those behind its hull of competing phases."]}}